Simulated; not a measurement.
{"formula": "ThNi2", "space_group": "P6/mmm", "property": "electric field gradients and quadrupole couplings", "method": {"name": "r²SCAN", "program": "our DFT code", "known_error": "In our tests on 74 crystals, 83 quadrupole couplings of various elements lay typically 10% from the measured ones, and within 25% four times in five, though small ones can be far off."}, "notes": ["The gradients are for atoms at rest. Vzz is the tensor's principal value of largest size. A coupling is the size of eQVzz/h, for the isotope's tabulated quadrupole moment Q (Stone, IAEA, INDC(NDS)-0833, 2021).", "Spin–orbit coupling is left out, which can move the gradients at and beside Th. In our tests it moved some heavy elements' by next to nothing, and Bi's in Bi₂Se₃ by over half.", "The gradient at Ni is less sure than the known error says. In our repeats of gradients over 0.3 × 10²¹ V/m² that passed our other checks, our DFT code's and VASP's sizes differed by over a quarter at 17 of 48 sites of Ni and 12 of 44 of Ir, against 4% of all others.", "We haven't compared a gradient at Th with measurement, so the known error doesn't cover it.", "The remaining notes are on the crystal's structure and ground state.", "A real form can lie above another if it is made at high pressure or temperature. DFT can also misrank two forms, as r²SCAN puts rutile above anatase, and hcp Co above bcc."], "caution": "Some of these results are doubtful; see the notes after them.", "values": {"sites": {"Th": {"Vzz_1e21_V_per_m2": -5.73, "asymmetry": 0.0, "isotope": "229Th", "quadrupole_coupling_size_MHz": 431, "highest_NQR_line_MHz": 129}, "Ni": {"Vzz_1e21_V_per_m2": 4.26, "asymmetry": 0.0, "Vzz_axis": "along c", "isotope": "61Ni", "quadrupole_coupling_size_MHz": 16.7, "highest_NQR_line_MHz": 8.35}}}, "structure": {"cell": {"a": 4.073, "c": 3.783}, "sites": [["Th", "1a", 0, 0, 0], ["Ni", "2d", "1/3", "2/3", 0.5]], "relaxed_in": "r²SCAN", "starting_structure": "a measured one from the Crystallography Open Database"}, "ground_state": {"method": "r²SCAN", "program": "our DFT code", "energy_above_hull_meV_per_atom": 36, "magnetic_order": "none"}, "notes_on_the_results": {"notes": ["By Löwdin's projections, Ni's d orbitals hold 8.86 electrons, and dxy + dx²−y² − (dxz + dyz)/2 − dz² is −0.04, with z along the axis of Vzz. These counts move charge from anions to cations, so they compare only between sites with like neighbours, and to about 0.03 electron. A positive imbalance makes Vzz more positive, but uneven p orbitals, which aren't counted, often outweigh it.", "At Th, a coarser mesh of k-points may change the gradient by up to a quarter, or by 0.04 × 10²¹ V/m² where it is small.", "The remaining notes are on the crystal's structure and ground state.", "The crystal lies 36 meV per atom above another structure of this formula, one built by analogy with a form of ThPt₂, in space group I4/mmm."]}, "run_times": {"this_property": ["Our DFT code, r²SCAN single point with electric field gradients (3 atoms, 23,520 k-points): 14 s on 16 vCPUs (AMD EPYC).", "Our DFT code, r²SCAN single point with electric field gradients (3 atoms, 8,800 k-points): 24 s on 4 vCPUs (AMD EPYC).", "Our DFT code, r²SCAN single point (3 atoms, 4,608 k-points): 16 s on 4 vCPUs (AMD EPYC).", "Together these used 6.4 vCPU-minutes."]}}